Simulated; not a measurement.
{"formula": "UAsTe", "space_group": "P4/nmm", "property": "magnetic ground state among collinear orders", "method": {"name": "r²SCAN+rVV10", "program": "dft", "known_error": "On compounds of Ce, Yb and the actinides in our tests, it told rightly whether a magnet has a net moment or is an antiferromagnet in 29 of 41, and gave moments to 30 of 43 that have no magnetic order."}, "notes": ["The moments are spins alone, and a site's is that within a sphere whose radius is about 0.4 of its atom's shortest bond.", "The values with spin–orbit coupling rest on a further run, with no atom moved and the spins started along c. All the others leave it out.", "The polarisation is averaged over about 0.1 eV.", "A real form can lie above another if it is made at high pressure or temperature. DFT can also misrank two forms, as r²SCAN puts rutile above anatase, and hcp Co above bcc.", "A partly filled 5f shell has several states in r²SCAN, and a calculation can end in one that is up to 0.1 eV per atom above the lowest, with another gap and another ranking of the magnetic orders. In our tests, r²SCAN's volumes for metals with moments on uranium ran from 4% too small to 7% too large.", "The moments on uranium are the spins alone, without the orbital moment, which opposes the spin and is usually as large or larger. The real moments on uranium, and their order, may be quite different, and in many such metals they vanish.", "DFT can miss strong correlation in the 5f bands of uranium, so the real states at the Fermi level may be quite different.", "r²SCAN+rVV10 can give a metal moments that are too large, or that the real one lacks, and can choose the wrong order."], "caution": "Some of these results are doubtful; see the notes after them.", "structure": {"origin_choice": 2, "cell": {"a": 4.129, "c": 9.07}, "sites": [["U", "2c", 0.25, 0.25, 0.2474], ["As", "2a", 0.75, 0.25, 0], ["Te", "2c", 0.25, 0.25, 0.6263]], "relaxed_in": "r²SCAN+rVV10", "starting_structure": "a measured one from the Crystallography Open Database"}, "values": {"magnetic_order": "ferromagnetic", "kind_of_order_is_decided_in_this_method": false, "net_moment_μB_per_formula_unit": 2.53, "magnetisation_T": 0.38, "site_moments_μB": {"U": 2.39, "As": -0.05, "Te": -0.08}, "spin_polarisation_at_fermi_level_percent": 81, "with_spin_orbit": {"sizes_of_spin_moments_μB": {"U": 2.24}, "net_spin_moment_μB_per_formula_unit": 2.42}, "without_it_on_the_same_k_points": {"sizes_of_spin_moments_μB": {"U": 2.4}, "net_spin_moment_μB_per_formula_unit": 2.57}, "list_of_orders": [{"order": "parallel spins", "energy_meV_per_magnetic_atom": 0}, {"order": "spins opposed in none of the U–U pairs at 4.13 Å, none at 5.37 Å, all at 5.43 Å and none at 5.83 Å", "energy_meV_per_magnetic_atom": 1.9}, {"order": "spins opposed in none of the U–U pairs at 4.13 Å, all at 5.37 Å, none at 5.43 Å and none at 5.83 Å", "energy_meV_per_magnetic_atom": 21}, {"order": "spins opposed in none of the U–U pairs at 4.13 Å, all at 5.37 Å, all at 5.43 Å and none at 5.83 Å", "energy_meV_per_magnetic_atom": 23}, {"order": "spins opposed in all of the U–U pairs at 4.13 Å, half at 5.37 Å, half at 5.43 Å and none at 5.83 Å", "energy_meV_per_magnetic_atom": 37}]}, "measured": ["Measured on UAsTe (I4/mmm): ordered moment 1.29 μB (for U, neutron diffraction).", "Measured on UAsTe (UGeTe type, I4/mmm): ordered moment 1.6 μB (for U).", "Measured on UTeAs (I4/mmm): saturation moment per atom 0.43 μB (magnetization)."], "ground_state": {"method": "r²SCAN+rVV10", "program": "dft", "energy_above_hull_meV_per_atom": 9}, "notes_on_the_results": {"notes": ["By their coarse meshes of k-points, the list's energies can be several meV off.", "The crystal lies 9 meV per atom above another structure of this formula, a measured one (COD 9008359) in space group I4/mmm.", "The magnetic order is undecided, since the lowest states are too close to rank with confidence. One of them has opposed spins and no net moment, and the values are for another.", "This is the lowest state found from eight collinear starts. The list's distances and energies, per U, are from rougher runs with fewer k-points, on the structure relaxed from parallel spins. With the two compared states relaxed and with the full k-points, the best other state lies 0.9 meV per U higher. The best other state turns over less often than the simplest orders do, as with two layers up and two down. Against parallel spins, one of the simplest lies at +22 meV per U with the full k-points, and any that had only a rougher run may lie lower. The list leaves out further states, from +23 up."]}}